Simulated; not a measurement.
{"formula": "Au3In4", "space_group": "C2/m", "property": "electric field gradients and quadrupole couplings", "method": {"name": "r²SCAN", "program": "dft", "known_error": "These runs use's own PAW data, which differ from the ground state's."}, "notes": ["The gradients are for atoms at rest. Vzz is the tensor's principal value of largest size. A coupling is the size of eQVzz/h, for the isotope's tabulated quadrupole moment Q (Stone, IAEA, INDC(NDS)-0833, 2021). A site's number counts its element's sites in the structure's order.", "Spin–orbit coupling is left out, which can move the gradients at and beside Au and In. In our tests it moved some heavy elements' by next to nothing, and Bi's in Bi₂Se₃ by over half."], "caution": "Some of these results are doubtful; see the notes after them.", "values": {"sites": {"Au1": {"Vzz_1e21_V_per_m2": -23.8, "asymmetry": 0.0, "Vzz_axis": "towards a neighbouring Au", "isotope": "197Au", "quadrupole_coupling_size_MHz": 314, "highest_NQR_line_MHz": 157}, "Au2": {"Vzz_1e21_V_per_m2": -14.0, "asymmetry": 0.05, "Vzz_axis": "along its bonds to Au and In", "isotope": "197Au", "quadrupole_coupling_size_MHz": 185, "highest_NQR_line_MHz": 92.3}, "In1": {"Vzz_1e21_V_per_m2": null}, "In2": {"Vzz_1e21_V_per_m2": 6.8, "asymmetry": 0.03, "isotope": "115In", "quadrupole_coupling_size_MHz": 127, "highest_NQR_line_MHz": 21.2}}}, "structure": {"cell": {"a": 7.676, "b": 4.42, "c": 9.79, "beta": 104.9}, "sites": [["Au", "2a", 0, 0, 0], ["Au", "4i", 0.0974, 0, 0.2925], ["In", "4i", 0.1986, 0, 0.5962], ["In", "4i", 0.3804, 0, 0.1429]], "relaxed_in": "r²SCAN", "starting_structure": "a calculated one from the Alexandria database"}, "ground_state": {"method": "r²SCAN", "program": "dft", "energy_above_hull_meV_per_atom": 1, "magnetic_order": "none"}, "notes_on_the_results": {"notes": ["In 10²¹ V/m², Vzz comes out as −0.53 (asymmetry 0.52) at In1. That isn't given as a value, since it changes much with the k-points.", "By Löwdin's projections in the DFT code, Au1's d orbitals hold 9.64 electrons, and dxy + dx²−y² − (dxz + dyz)/2 − dz² is +0.01, with z along the axis of Vzz; Au2's d orbitals hold 9.61 electrons, and dxy + dx²−y² − (dxz + dyz)/2 − dz² is +0.02, with z along the axis of Vzz. These counts move charge from anions to cations, so they compare only between sites with like neighbours, and to about 0.03 electron. A positive imbalance makes Vzz more positive, but uneven p orbitals, which aren't counted, often outweigh it.", "The gradient at Au1 and Au2 is less sure than the known error says. Those of linear gold(I) were 11 to 38% too small, and those of square-planar gold(III) up to 1.9 mm/s off, most of all where the measured one is near zero.", "At In2, a coarser mesh of k-points may change the gradient by up to a quarter, or by 0.04 × 10²¹ V/m² where it is small.", "The remaining notes are on the crystal's structure and ground state.", "The crystal's structure is within 0.1 Å of space group R-3m."]}, "run_times": {"this_property": ["r²SCAN single point with electric field gradients (7 atoms, 2,888 k-points): 59 s on 16 vCPUs (Intel Xeon).", "r²SCAN single point with electric field gradients on a coarser k-mesh as a check (7 atoms, 1,200 k-points): 82 s on 4 vCPUs (Intel Xeon).", "r²SCAN single point (7 atoms, 605 k-points): 15 s on 16 vCPUs (AMD EPYC).", "Together these used 25 vCPU-minutes."]}}